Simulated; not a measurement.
{"formula": "MoS2", "space_group": "P6_3/mmc", "property": "point defect", "of": {"defect": "Gd on Mo's site"}, "method": {"name": "HSE06 supercell at one k-point, with the atoms relaxed from where r²SCAN+rVV10 left them after a search in PBEsol, and corrected for its size, with r²SCAN+rVV10's changes of energy in a larger supercell of 114 atoms, with the 4f electrons of Gd held in the core, as many as Gd³⁺ has", "program": "VASP 6.6.1, with our DFT code for the band gap and the permittivities, and pydefect 0.10.1 for the correction", "known_error": "This sort of defect wasn't checked systematically, but donors' levels deeper than 0.1 eV were 0.3 eV from measured ones on average, and anion vacancies' 0.5 eV; any level at which the 4f shell of Gd gains or loses an electron is missing, and so is any charge that needs one; those tests had no larger supercell and no relaxation in the hybrid. This method failed a later check on impurities of many sorts, though it would have passed without the cases in Ge. It missed 11 of 52 measured levels, and we allowed at most a fifth. With each missed one put at a band edge, it was off by 17% of the gap on average, and a guess of mid-gap by 24%. That leaves out 54 more, which it hadn't settled or hadn't been run for. Of the 33 in hosts other than Ge it missed 2, and was off by 9%, against that guess's 24%."}, "notes": ["Charges from +1 to −1 were calculated, in a supercell of 54 atoms whose images lie 9.5 Å apart. There, at one mean-value k-point, away from Γ, VASP relaxed 13 defect structures with PBEsol, and then, with r²SCAN+rVV10, the best at each charge that the defect held. A relaxation stops, often at its first step in the second functional, once it is predicted to gain under 4 meV more in the first or 8 meV in the second, and that gain is counted. One that runs out of steps may have up to 50 meV left. The size correction (after Kumagai and Oba) uses a static permittivity of 5.8 to 14.8 by axis.", "The 4f electrons of Gd are held in the core, so any band edge, level or trapping that they would bring is left out."], "caution": "Some of these results are doubtful; see the notes after them.", "structure": {"cell": {"a": 3.173, "c": 12.435}, "sites": [["Mo", "2c", "1/3", "2/3", 0.25], ["S", "4f", "1/3", "2/3", 0.6249]], "relaxed_in": "r²SCAN+rVV10", "starting_structure": "a measured one from the Crystallography Open Database"}, "values": {"host_band_gap_eV": 1.45, "stable_charges": [0, -1], "further_charges_may_be_stable": true, "transition_levels": [{"charges": "0/-1", "above_valence_band_eV": 0.1, "below_conduction_band_eV": 1.35}]}, "ground_state": {"method": "r²SCAN+rVV10", "program": "our DFT code", "energy_above_hull_meV_per_atom": 0, "magnetic_order": "none"}, "notes_on_the_results": {"notes": ["VASP then relaxed the perfect cell and three of the defect's structures in HSE06, on the same lattice but without dispersion forces. The perfect cell's atoms moved by up to 0.02 Å, which gained 0.19 eV, and the defect's structures were given the same moves beforehand. The valence-band top is the perfect cell's highest level, moved by r²SCAN's step from its k-point to the true top. The gap of 1.45 eV is HSE06's by our DFT code on r²SCAN's structure, less the 0.02 eV by which relaxing narrowed it at the cell's k-point.", "With r²SCAN+rVV10, VASP also relaxed the states that are stable or nearly so in a larger supercell, of 114 atoms whose images lie 13.8 Å apart, and corrected them likewise. That changed their energies by −0.40 eV at 0 and −0.50 eV at −1. HSE06 wasn't run in that cell, and its energies at those charges are given the same changes.", "As the Fermi level rises through the gap, the defect's charge goes from 0 to −1. (0/−1) lies 0.10 eV above the valence-band top and 1.35 eV below the conduction-band bottom. No positive state was found to be stable in the gap.", "Counting from the valence-band top, the study from r²SCAN+rVV10's energies, in HSE06's gap of 1.47 eV on r²SCAN's structure, has (0/−1) at 0.16 eV.", "At a charge of −1, it has 6 S at 2.59 Å, where Mo had 6 S at 2.39 Å. At a charge of 0, with one unpaired electron and 86% of the atoms' spin on six Mo, it has 6 S at 2.58 to 2.61 Å, where Mo had 6 S at 2.39 Å.", "The defect's own relaxation in HSE06 gained 0.01 eV at +1, 0.01 eV at 0 and 0.00 eV at −1.", "No charge more negative than −1 was calculated, though it may reach one, so a level may be missing. This Gd has three valence electrons fewer than the Mo that it replaces, so the defect could take electrons as far as a charge of −3, and may well have further acceptor levels. At a charge of −1 the larger supercell changed the energy by far more than is usual, so the two cells may have relaxed to different structures, and the energies and levels there are less sure. Only the nearest neighbours are listed, so longer bonds may be left out.", "In r²SCAN another spin lay about as low at a charge of −1. The hybrid wasn't run with that spin, so such a charge may be more stable than it seems here.", "The functionals r²SCAN+rVV10, HSE06 and DD-RSH-CAM agree that this defect can turn negative (an acceptor level), and that it is stable at a charge of 0 and −1. A level counts here however deep it is, and needn't dope the crystal. Further charges may be stable in each. The one level that can be compared is (0/−1): r²SCAN+rVV10, HSE06 and DD-RSH-CAM put it 11%, 7% and 7% of the way up their gaps, and differ by 4% of the gap. These results aren't independent: each hybrid starts from r²SCAN+rVV10's structures and spins and tries no other charge, and r²SCAN+rVV10 takes HSE06's band edges.", "Across a series of dopants on Mo's site in this crystal, r²SCAN+rVV10, HSE06 and DD-RSH-CAM agree on the trend of the levels that all three give as values. Among 20 dopants, 224 pairs of those levels have the same charges and lie at least 5% of the gap apart in some functional, and all three put 224 of these pairs in the same order. That leaves out any level that one of them doesn't settle, on which they may agree less. On whether a dopant can turn positive, negative, both or neither anywhere in the gap, they agree for 19 of the 20 whose stable charges all three give.", "The remaining notes are on the crystal's structure and ground state.", "At its size, the gap in r²SCAN+rVV10 is typically 20 to 40% too narrow, by our tests, and can be under half the real one."]}, "run_times": {"this_property": ["Our DFT code, r²SCAN single point, 2 runs (6 atoms): 4 s (98 k-points) and 9 s (432 k-points) on 4 vCPUs (Intel Xeon).", "Our DFT code, r²SCAN single point with band energies, 4 runs (6 atoms): from 7 s (98 k-points, bands at 8 k-points) to 11 s (98 k-points, bands at 79 k-points) on 4 vCPUs (Intel Xeon), summing to 34 s.", "Our DFT code, HSE06 single point with band energies (6 atoms, 243 k-points, bands at 4 k-points): 47 s on 16 vCPUs (Intel Xeon).", "Our DFT code, r²SCAN DFPT Γ-point phonons, permittivity and Born charges with their ground state (6 atoms, 243 k-points, further k-points of its own for the field's response): 12 s on 16 vCPUs (Intel Xeon).", "pydefect, finite-size charge corrections, 17 runs: 2 to 3 s each on 4 vCPUs (Intel Xeon), summing to 36 s.", "Its runs, timed or not, include those on the perfect crystal, and the semilocal search for the defect's structures."]}}